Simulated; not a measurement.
{"formula": "Ca2Pt3AuGe4", "space_group": "P-4m2", "property": "Bader charges", "method": {"name": "r²SCAN, with Bader's analysis of the density", "program": "our DFT code", "known_error": "In our tests on over 100 crystals, our DFT code's and VASP's mean charges of an element differed by 0.01 e in the median, and by about 0.3 e at most, in perchlorates, where our DFT code's match a calculation with all the electrons."}, "notes": ["Sites are numbered by element in the order of the structure's list, and are given only where an element's atoms differ by 0.05 e or more.", "A Bader charge is not an oxidation state: in a salt it's usually smaller, and in an alloy it also counts how the atoms share the space.", "Our own script averages the atoms' charges, and gives any maximum of the density on a bond between two like atoms of a non-metal or metalloid to those atoms.", "Electrons between the atoms, as in an electride, count as an atom's unless the density has a maximum there.", "The values leave out spin–orbit coupling."], "structure": {"cell": {"a": 4.366, "c": 10.068}, "sites": [["Ca", "2g", 0, 0.5, 0.2533], ["Pt", "1a", 0, 0, 0], ["Pt", "2g", 0, 0.5, 0.6222], ["Au", "1b", 0.5, 0.5, 0], ["Ge", "1c", 0.5, 0.5, 0.5], ["Ge", "1d", 0, 0, 0.5], ["Ge", "2g", 0, 0.5, 0.8655]], "relaxed_in": "r²SCAN", "starting_structure": "a calculated one from the Alexandria database"}, "values": {"mean_charges_e": {"Ca": 1.46, "Pt": -1.16, "Au": -0.69, "Ge": 0.31}, "charges_of_unlike_sites_e": {"Pt1": -0.9, "Pt2": -1.29, "Ge1": 0.36, "Ge2": 0.35, "Ge3": 0.27}, "mean_basin_volumes_Å3": {"Ca": 13.8, "Pt": 24.9, "Au": 22.9, "Ge": 16.7}}, "ground_state": {"method": "r²SCAN", "program": "our DFT code", "energy_above_hull_meV_per_atom": 21, "magnetic_order": "none"}, "run_times": {"this_property": ["Our DFT code, r²SCAN single point with Bader charges (10 atoms, 486 k-points): 46 s on 4 vCPUs (AMD EPYC)."]}}